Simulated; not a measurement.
{"formula": "Mg2HfZrN4", "space_group": "P2/m", "property": "Seebeck coefficient against doping and temperature", "of": {"carriers": "electrons"}, "method": {"name": "Boltzmann equation at a constant relaxation time, on HSE06's bands with spin–orbit coupling, as our own script fitted them to its levels and r²SCAN's", "program": "The DFT code and BoltzTraP2 26.3.1", "known_error": "In our only tests with gaps over 1 eV in r²SCAN, on three oxides and TiCoSb, whose gaps reach 2.2 eV, it fell short of all 14 measured coefficients, typically by a third."}, "notes": ["BoltzTraP2 interpolated the bands from 624 k-points that symmetry leaves distinct, and misses further points near the edges by about 1 meV.", "Each mass is that of one parabolic band with as many electrons and the same conductivity or Seebeck coefficient.", "The values without an axis are for grains of all orientations side by side. In so low a symmetry the axes are the conductivity's principal ones, which are found anew at each doping and temperature.", "While one sign of carrier conducts, the coefficient depends on how the relaxation time changes with energy, and not on its length. The second set of values has scattering in proportion to the density of states, which in doped crystals missed measurements by more, nearly always falling short, and sometimes had the wrong sign.", "The highest power factor is sought among the dopings of 10¹⁷ to 10²¹ per cm³ that give the coefficient the carriers' own sign, and leave the Fermi level within 0.5 eV of the gap.", "Doping only moves the Fermi level in the static crystal's bands, which is crude at 10²¹ per cm³. Phonon drag and polarons are left out, and whether the crystal can be so doped or so heated isn't calculated.", "The remaining notes are on the crystal's structure and ground state.", "The gap in r²SCAN is typically 20 to 30% too narrow, by our tests."], "structure": {"cell": {"a": 5.445, "b": 3.197, "c": 5.538, "beta": 109.82}, "sites": [["Mg", "1a", 0, 0, 0], ["Mg", "1f", 0, 0.5, 0.5], ["Hf", "1e", 0.5, 0.5, 0], ["Zr", "1g", 0.5, 0, 0.5], ["N", "2m", 0.2625, 0, 0.7561], ["N", "2n", 0.2623, 0.5, 0.2521]], "relaxed_in": "r²SCAN", "starting_structure": "a calculated one from the Alexandria database"}, "values": {"net_doping_per_cm3": [1e+18, 1e+19, 1e+20, 1e+21], "seebeck_coefficient_microvolt_per_K": {"300 K": [-480, -287, -120, -31], "600 K": [-578, -381, -194, -60], "900 K": [-633, -435, -243, -88]}, "seebeck_coefficient_with_scattering_by_density_of_states_microvolt_per_K": {"300 K": [-401, -217, -82, -16], "600 K": [-515, -320, -145, -33], "900 K": [-574, -377, -190, -51]}, "seebeck_coefficient_by_axis_microvolt_per_K": {"best conducting": {"300 K": [-475, -283, -119, -31], "600 K": [-576, -379, -193, -61], "900 K": [-632, -435, -243, -88]}, "second": {"300 K": [-484, -290, -121, -31], "600 K": [-580, -382, -195, -62], "900 K": [-634, -437, -244, -89]}, "third": {"300 K": [-483, -289, -120, -30], "600 K": [-578, -381, -194, -59], "900 K": [-632, -435, -242, -86]}}, "conductivity_over_relaxation_time_1e18_per_ohm_m_s": {"300 K": [0.071, 0.71, 7.1, 64], "600 K": [0.07, 0.7, 7.0, 63], "900 K": [0.069, 0.69, 6.8, 62]}, "conductivity_over_relaxation_time_by_axis_1e18_per_ohm_m_s": {"best conducting": {"300 K": [0.077, 0.76, 7.4, 67], "600 K": [0.074, 0.74, 7.3, 66], "900 K": [0.072, 0.72, 7.1, 65]}, "second": {"300 K": [0.07, 0.71, 7.2, 66], "600 K": [0.071, 0.71, 7.1, 65], "900 K": [0.07, 0.7, 6.9, 64]}, "third": {"300 K": [0.066, 0.67, 6.7, 60], "600 K": [0.066, 0.66, 6.6, 59], "900 K": [0.065, 0.65, 6.4, 58]}}, "fermi_level_above_the_conduction_band_bottom_eV": {"300 K": [-0.07, -0.01, 0.09, 0.36], "600 K": [-0.21, -0.08, 0.06, 0.36], "900 K": [-0.36, -0.18, 0.01, 0.34]}, "conductivity_mass_in_electron_masses": {"300 K": [0.4, 0.4, 0.4, 0.44], "600 K": [0.4, 0.4, 0.4, 0.44], "900 K": [0.41, 0.41, 0.41, 0.45]}, "seebeck_mass_in_electron_masses": {"300 K": [0.9, 0.92, 0.97, 1.0], "600 K": [0.96, 0.97, 0.98, 1.0], "900 K": [0.98, 0.98, 0.99, 1.0]}, "highest_power_factor_over_relaxation_time_1e10_W_per_m_K2_s": {"300 K": 10, "600 K": 29, "900 K": 52}, "doping_at_that_power_factor_per_cm3": {"300 K": 1e+20, "600 K": 3e+20, "900 K": 4e+20}, "seebeck_coefficient_at_that_power_factor_microvolt_per_K": {"300 K": -122, "600 K": -130, "900 K": -133}, "gap_of_these_bands_eV": 2.05}, "ground_state": {"method": "r²SCAN", "program": "dft", "energy_above_hull_meV_per_atom": 13, "magnetic_order": "none"}, "notes_on_the_results": {"notes": ["The bands are r²SCAN's, corrected by a fit to HSE06's own levels at 63 k-points. Near the edges the fit misses a point that is left out of it by about 2 meV, on average.", "The bands have a gap of 2.05 eV, against a gap of 1.46 eV in r²SCAN with spin–orbit coupling.", "Within 0.3 eV of their bottom, the conduction bands have minima at the zone-boundary point k = (0.5, 0.5, −0.5) (one valley), at Γ (one valley, 0.01 eV higher) and at the zone-boundary point k = (0.5, 0.5, −0.5) (one valley, 0.04 eV higher). Here k is in the reciprocal axes of the conventional cell. Valleys with a barrier of under 15 meV between them count as one."]}, "run_times": {"this_property": ["r²SCAN+SOC single point with band energies, 7 runs (8 atoms, 96 k-points): from 7 s (bands at 28 k-points) to 38 s (bands at 114 k-points) on 16 vCPUs, summing to 1.7 min.", "r²SCAN+SOC single point with band energies (8 atoms, 96 k-points, bands at 4 k-points): 22 s on 4 vCPUs (Intel Xeon).", "Gaussian-process model of a hybrid's correction to the bands, 3 runs: 1 to 2 s each on 4 vCPUs, summing to 4 s.", "HSE06+SOC single point with band energies, 2 runs (8 atoms, 54 k-points, light settings): 24 s (bands at 19 k-points) and 29 s (bands at 24 k-points) on 16 vCPUs (AMD EPYC).", "BoltzTraP2, band interpolation and Boltzmann transport (8 atoms, 6 bands, 624 irreducible k-points): 9 s on 4 vCPUs (Intel Xeon).", "BoltzTraP2, band interpolation and search for valleys (8 atoms, 6 bands, 624 irreducible k-points): 7 s on 4 vCPUs (Intel Xeon).", "Together these used 44 vCPU-minutes."]}}